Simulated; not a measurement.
{"formula": "Ho3SbO3", "space_group": "C2/m", "property": "electric field gradients and quadrupole couplings", "method": {"name": "r²SCAN", "program": "our DFT code", "known_error": "In our tests on 74 crystals, 83 quadrupole couplings of various elements lay typically 10% from the measured ones, and within 25% four times in five, though small ones can be far off."}, "notes": ["The gradients are for atoms at rest. Vzz is the tensor's principal value of largest size. A coupling is the size of eQVzz/h, for the isotope's tabulated quadrupole moment Q (Stone, IAEA, INDC(NDS)-0833, 2021). A site's number counts its element's sites in the structure's order.", "Spin–orbit coupling is left out, which can move the gradients at and beside Sb. In our tests it moved some heavy elements' by next to nothing, and Bi's in Bi₂Se₃ by over half.", "Any hyperfine field from the 4f moments of Ho is left out.", "The remaining notes are on the crystal's structure and ground state.", "Ho is calculated as trivalent, with its 4f electrons held in the core, so their moment and levels are left out. Its PAW file is pslibrary's, regenerated with an added f projector that was set by agreement with VASP.", "The ground state's values with spin–orbit coupling are our DFT code's without it, plus the changes that VASP finds in r²SCAN, since our DFT code can't add it with our PAW files that hold 4f electrons in the core."], "caution": "Some of these results are doubtful; see the notes after them.", "structure": {"cell": {"a": 12.964, "b": 3.83, "c": 11.606, "beta": 118.51}, "sites": [["Ho", "4i", 0.1205, 0, 0.4414], ["Ho", "4i", 0.129, 0, 0.9005], ["Ho", "4i", 0.344, 0, 0.7934], ["Sb", "4i", 0.3806, 0, 0.3189], ["O", "4i", 0.0629, 0, 0.1938], ["O", "4i", 0.3106, 0, 0.5911], ["O", "4i", 0.3374, 0, 0.9862]], "relaxed_in": "r²SCAN", "starting_structure": "a measured one from the Crystallography Open Database"}, "values": {"sites": {"Ho1": {"Vzz_1e21_V_per_m2": null}, "Ho2": {"Vzz_1e21_V_per_m2": null}, "Ho3": {"Vzz_1e21_V_per_m2": null}, "Sb": {"Vzz_1e21_V_per_m2": 3.83, "asymmetry": 0.27, "Vzz_axis": "at 59° to its shortest bond (to Ho)", "isotope": "121Sb", "quadrupole_coupling_size_MHz": 50.3, "highest_NQR_line_MHz": 14.9}, "O1": {"Vzz_1e21_V_per_m2": 2.46, "asymmetry": 0.31, "isotope": "17O", "quadrupole_coupling_size_MHz": 1.52, "highest_NQR_line_MHz": 0.449}, "O2": {"Vzz_1e21_V_per_m2": -1.32, "asymmetry": 0.86, "isotope": "17O", "quadrupole_coupling_size_MHz": 0.815, "highest_NQR_line_MHz": 0.221}, "O3": {"Vzz_1e21_V_per_m2": 1.22, "asymmetry": 0.48, "isotope": "17O", "quadrupole_coupling_size_MHz": 0.756, "highest_NQR_line_MHz": 0.218}}}, "ground_state": {"method": "r²SCAN", "program": "our DFT code", "energy_above_hull_meV_per_atom": 37, "magnetic_order_without_4f_moments": "none"}, "notes_on_the_results": {"notes": ["In 10²¹ V/m², Vzz comes out as +19.6 (asymmetry 0.62) at Ho1, +22.7 (asymmetry 0.13) at Ho2 and +29.4 (asymmetry 0.56) at Ho3. That isn't given as a value, since the 4f electrons are frozen as a round shell, which leaves out their own gradient.", "By Löwdin's projections, Sb's p orbital along the axis of Vzz holds 1.36 electrons, and the two across it 1.36 each on average. These counts move charge from anions to cations, so they compare only between sites with like neighbours, and to about 0.03 electron. In our tests an imbalance of under 0.2 electron followed the gradient poorly.", "Where the asymmetry is near 1, Vzz's sign and axis say little.", "The remaining notes are on the crystal's structure and ground state.", "At its size, the gap in r²SCAN is typically 20 to 40% too narrow, by our tests, and can be under half the real one."]}, "run_times": {"this_property": ["Our DFT code, r²SCAN single point with electric field gradients (14 atoms, 160 k-points): 24 s on 4 vCPUs (AMD EPYC).", "Our DFT code, r²SCAN single point (14 atoms, 160 k-points): 33 s on 4 vCPUs (AMD EPYC).", "Together these used 3.8 vCPU-minutes."]}}